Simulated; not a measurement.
{"formula": "TlBa2LaO5", "space_group": "Cmc2_1", "property": "electric field gradients and quadrupole couplings", "method": {"name": "r²SCAN", "program": "dft", "known_error": "In our tests on 74 crystals, 83 quadrupole couplings of various elements lay typically 10% from the measured ones, and within 25% four times in five, though small ones can be far off."}, "notes": ["The gradients are for atoms at rest. Vzz is the tensor's principal value of largest size. A coupling is the size of eQVzz/h, for the isotope's tabulated quadrupole moment Q (Stone, IAEA, INDC(NDS)-0833, 2021). A site's number counts its element's sites in the structure's order.", "Spin–orbit coupling is left out, which can move the gradients at and beside Tl. In our tests it moved some heavy elements' by next to nothing, and Bi's in Bi₂Se₃ by over half.", "We haven't compared a gradient at Tl with measurement, so the known error doesn't cover it.", "The remaining notes are on the crystal's structure and ground state.", "The gap in r²SCAN is typically 20 to 30% too narrow, by our tests."], "caution": "Some of these results are doubtful; see the notes after them.", "structure": {"cell": {"a": 3.709, "b": 15.214, "c": 11.455}, "sites": [["Tl", "4a", 0, 0.0184, 0], ["Ba", "4a", 0, 0.3653, 0.1784], ["Ba", "4a", 0, 0.3892, 0.7684], ["La", "4a", 0, 0.2826, 0.4604], ["O", "4a", 0, 0.0058, 0.6836], ["O", "4a", 0, 0.1278, 0.4639], ["O", "4a", 0, 0.1868, 0.0908], ["O", "4a", 0, 0.2181, 0.8212], ["O", "4a", 0, 0.4465, 0.4093]], "relaxed_in": "r²SCAN", "starting_structure": "a calculated one from the Alexandria database"}, "values": {"sites": {"Tl": {"Vzz_1e21_V_per_m2": -13.6, "asymmetry": 0.95}, "Ba1": {"Vzz_1e21_V_per_m2": 6.48, "asymmetry": 0.96, "isotope": "137Ba", "quadrupole_coupling_size_MHz": 37.0, "highest_NQR_line_MHz": 21.2}, "Ba2": {"Vzz_1e21_V_per_m2": -12.0, "asymmetry": 0.18, "isotope": "137Ba", "quadrupole_coupling_size_MHz": 68.2, "highest_NQR_line_MHz": 34.3}, "La": {"Vzz_1e21_V_per_m2": -16.0, "asymmetry": 0.66, "Vzz_axis": "along a", "isotope": "139La", "quadrupole_coupling_size_MHz": 79.5, "highest_NQR_line_MHz": 16.2}, "O1": {"Vzz_1e21_V_per_m2": 11.8, "asymmetry": 0.09, "isotope": "17O", "quadrupole_coupling_size_MHz": 7.32, "highest_NQR_line_MHz": 2.19}, "O2": {"Vzz_1e21_V_per_m2": 4.92, "asymmetry": 0.18, "isotope": "17O", "quadrupole_coupling_size_MHz": 3.05, "highest_NQR_line_MHz": 0.908}, "O3": {"Vzz_1e21_V_per_m2": 4.07, "asymmetry": 0.07, "isotope": "17O", "quadrupole_coupling_size_MHz": 2.52, "highest_NQR_line_MHz": 0.756}, "O4": {"Vzz_1e21_V_per_m2": 0.67, "asymmetry": 0.78, "isotope": "17O", "quadrupole_coupling_size_MHz": 0.412, "highest_NQR_line_MHz": 0.113}, "O5": {"Vzz_1e21_V_per_m2": -8.87, "asymmetry": 0.99, "isotope": "17O", "quadrupole_coupling_size_MHz": 5.49, "highest_NQR_line_MHz": 1.45}}}, "ground_state": {"method": "r²SCAN", "program": "dft", "energy_above_hull_meV_per_atom": 22, "magnetic_order": "none"}, "notes_on_the_results": {"notes": ["Where the asymmetry is near 1, Vzz's sign and axis say little."]}, "run_times": {"this_property": ["r²SCAN single point with electric field gradients (18 atoms, 144 k-points): 48 s on 4 vCPUs (Intel Xeon)."]}}